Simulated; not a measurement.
{"property": "core-level binding energies and their shifts (XPS)", "surface": "TiN(111), with a full layer of O in the places of the next N, and H on one O in three", "species": "HNMe2 (dimethylamine), after a reaction on the surface. It has become C2H8N (with H from the slab, with no bond to the surface). Within the slab 1 O–H bond opened.", "structure_from": "r²SCAN+rVV10 in our DFT code relaxed it, after a search with a learned potential. That search was for the whole adsorbate and met this product on the way, so other products may lie lower, and the barrier to it wasn't calculated. In that functional it lies at -1.10 eV from the clean slab and the free adsorbate.", "series": ["Core levels of the products of the adsorption of ammonia and the methylamines on TiN(111), with a full layer of O in the places of the next N, and H on one O in three, changing the number of methyl groups", "Core levels of the products of the adsorption of HNMe2 on the metals, nitrides and oxides that meet in selective deposition, changing the surface", "Core levels of the products of the adsorption of HNMe2 on TiN(111), changing how the surface is ended"], "slab": "The slab was cut from the bulk crystal, with 7 atomic layers, of which 4 are Ti. The lowest 3 are held at the bulk's places. A held layer of O covers its back. Here its cell has 48 Ti, 37 N, 24 O, 11 H and 2 C in all, on 0.93 nm², which makes 1.08 of the added species per nm². The full, ordered layer is an idealised ending.", "definition": "A binding energy is the energy that takes one electron out of that atom's core shell, with the other electrons relaxed and the nuclei held, as in the main line of an X-ray photoelectron spectrum (XPS). It counts from the Fermi level. For a shift from a gas, the clean face's work function is added. A shift is this line less the other, so that a positive one is a higher binding energy. Its initial-state part is the change in the depth of the shell's Kohn–Sham level without a hole, and its final-state part is the rest, which is negative where the hole is better screened. Satellites, multiplets and vibrations are left out.", "method": "Plane-wave PAW DFT in VASP 6.6.1, in r²SCAN, RPBE and PBEsol, all on that one structure, with a cutoff of 450 eV, real-space projectors, Gaussian smearing of 0.15 eV, a shifted 3×3 mesh, and the Coulomb kernel cut off across the vacuum. The PAW files are Ti_sv, N_GW, O, H and C. Each energy is the difference of two self-consistent total energies, with and without the hole (ΔSCF). The hole is spherical and has no spin, and the rest of the core is frozen. The runs have no spin. The electron goes to the Fermi level. Our own classical correction, for a charge and its mirror image with the calculated dipole, takes out the repulsion of the hole's periodic images. Charges are Bader's, from critic2, and count the hole's own. They're only a rough guide to a shift, since a hole makes its atom's basin swell, and the border between two atoms of one element moves easily. So a species' gain of Bader electrons overstates what the hole draws from the slab, most of all where its atom is bonded to the surface. A bond here is a distance within about 0.4 Å of the sum of two covalent radii.", "scale": "The calculation gives only differences, so each functional is made to match one measured line of each element, which no shift depends on: N 1s at 405.52 eV in NH3 gas (as given by Jana and Herbert, 2023); C 1s at 290.84 eV in CH4 gas (as given by Wang and Chong, 2025); O 1s at 539.9 eV in H2O gas (as given by Ozaki et al., 2016); Ti 2p3/2 at 453.8 eV from the Fermi level in titanium (as given by the X-Ray Data Booklet).", "known_errors": "Our lab check was on faces of metals, clean and with atoms or small molecules. r²SCAN missed 19 measured shifts of the substrate's own top atoms by 0.07 eV on average, or 20% of their mean size (RPBE by 0.06 eV and PBEsol by 0.06 eV), and by 0.1 at most, and had the right sign in 15 of the 15 of 0.2 eV or more. It missed 34 binding energies by 0.20 eV on average, or 0.05% (RPBE by 0.26 eV and PBEsol by 0.27 eV), and by 0.7 at most. In a change of those from one species or surface to another it missed by 0.29 eV, or 23% of the changes' mean size. That met our own marks. It had no case like this one, with such a species on this sort of substrate, so these values' errors may be larger. The scale of Ti is set in a metallic crystal, and carries over to other materials less well. On such scales r²SCAN's binding energies of gases were off from measurements by -0.1 to +0.1 eV for Sn, -1.2 to -0.3 eV for Ti, -1.1 to -0.3 eV for Cr, +0.3 to +0.4 eV for Fe and +0.2 to +0.9 eV for Co (at most 0.3%), and no other element was tested. A distance between such a line and another element's has that error too, and shifts between like compounds should be surer. On the molecules by which we chose the PAW files, r²SCAN's shifts differed on average from those of all-electron PySCF, whose whole core relaxes, by 0.04 eV for N (1%; 8 molecules; 0.02 eV in the final-state part alone), 0.05 eV for C (1%; 10 molecules; 0.03 eV in the final-state part alone), 0.03 eV for O (2%; 8 molecules; 0.05 eV in the final-state part alone) and 0.09 eV for Ti (3%; 3 molecules; 0.10 eV in the final-state part alone). In tests on Al, Cu or Ru, a line moved by 0.02 eV on average and 0.07 at most with the holes twice as far apart, at the same coverage (6 holes, in PBEsol); by 0.01 eV on average and 0.02 at most with a finer k-mesh (6 holes, in PBEsol); by 0.04 eV on average and 0.14 at most with a cutoff of 600 eV and exact projectors (6 holes, in r²SCAN). At the top of a tall species the holes' distance moved one by 0.11 eV. No thicker slab of a metal was tested. No shift of a surface species from a free molecule was checked against measurements, and such a one also has the error of the face's vacuum level. The lines are for this coverage, and include the field of the species in the other cells. In three PBEsol tests outside metals, a quarter of the coverage moved a line by 0.14 to 0.37 eV, or 14 to 27% of the species' change to the vacuum level. A line also depends on its structure: bonds 0.02 Å shorter moved one molecule's Hf 4f by 0.22 eV.", "substrate": {"about": "Its own lines are of a hole in a supercell of 128 atoms of the bulk crystal, at the slab's calculated lattice. The scales' crystals have lattices of their own, so even a pure metal's line can differ a little from the one that sets its scale.", "binding_energy_eV": {"Ti 2p3/2": {"r²SCAN": 454.73, "RPBE": 454.75, "PBEsol": 454.76}, "N 1s": {"r²SCAN": 397.22, "RPBE": 397.22, "PBEsol": 397.43}}, "clean_face's_work_function_eV": {"r²SCAN": 3.48, "RPBE": 3.35, "PBEsol": 3.56}, "work_function_with_the_species_in_r²SCAN_eV": 2.12}, "lines": [{"line": "N 1s", "atom": "N1", "which_is": "N in C2H8N (which has no bond to the surface), bonded to 2 H and 2 C", "atoms_like_it_with_itself": 1, "bond_lengths_ang": {"H": [1.05, 1.07], "C": [1.47, 1.47]}, "hydrogen_bonds": ["donated to O, 1.56 Å from the H", "donated to O, 1.69 Å from the H"], "height_over_the_clean_face's_outermost_heavy_atom_ang": 2.1, "doubt": "With a hole in every cell the work function is under 2 eV, so the species probably draws too many electrons. In one such test, putting the holes twice as far apart cut those by 30%, and the line by 0.11 eV. The hole draws much of an electron from the slab, although its species has no bond to the surface. That state may be weak in a spectrum, whose main line would then lie higher.", "binding_energy_eV": {"r²SCAN": 402.67, "RPBE": 402.56, "PBEsol": 402.53}, "shifts": [{"from": "the substrate's own line", "eV": {"r²SCAN": 5.45, "RPBE": 5.34, "PBEsol": 5.09}, "initial-state_part_in_r²SCAN_eV": 2.96, "final-state_part_in_r²SCAN_eV": 2.49}, {"from": "free HNMe2's N bonded to H and 2 C", "eV": {"r²SCAN": 1.29, "RPBE": 1.07, "PBEsol": 1.12}, "initial-state_part_in_r²SCAN_eV": 3.27, "final-state_part_in_r²SCAN_eV": -1.98}], "in_r²SCAN": {"bader_charge_without_and_with_the_hole_e": [-1.25, -1.24], "species'_gain_of_bader_electrons_with_the_hole": 0.47, "correction_for_the_hole's_images_already_included_eV": -0.06}}, {"line": "C 1s", "atom": "C2", "which_is": "C in C2H8N (which has no bond to the surface), bonded to 3 H and N", "atoms_like_it_with_itself": 2, "bond_lengths_ang": {"H": [1.09, 1.09, 1.09], "N": [1.47]}, "height_over_the_clean_face's_outermost_heavy_atom_ang": 2.8, "doubt": "With a hole in every cell the work function is under 2 eV, so the species probably draws too many electrons. In one such test, putting the holes twice as far apart cut those by 30%, and the line by 0.11 eV. The hole draws much of an electron from the slab, although its species has no bond to the surface. That state may be weak in a spectrum, whose main line would then lie higher.", "binding_energy_eV": {"r²SCAN": 287.87, "RPBE": 287.63, "PBEsol": 287.65}, "shifts": [{"from": "free HNMe2's C bonded to 3 H and N", "eV": {"r²SCAN": -0.06, "RPBE": -0.37, "PBEsol": -0.2}, "initial-state_part_in_r²SCAN_eV": 1.75, "final-state_part_in_r²SCAN_eV": -1.81}], "in_r²SCAN": {"bader_charge_without_and_with_the_hole_e": [0.34, -0.85], "species'_gain_of_bader_electrons_with_the_hole": 0.67, "correction_for_the_hole's_images_already_included_eV": 0.0}}, {"line": "O 1s", "atom": "O3", "which_is": "surface O bonded to 3 Ti", "atoms_like_it_with_itself": 1, "bond_lengths_ang": {"Ti": [2.0, 2.01, 2.05]}, "hydrogen_bonds": ["accepted from N, 1.56 Å from the H"], "height_over_the_clean_face's_outermost_heavy_atom_ang": -0.1, "doubt": "With a hole in every cell the work function is under 2 eV, so the species probably draws too many electrons. In one such test, putting the holes twice as far apart cut those by 30%, and the line by 0.11 eV.", "binding_energy_eV": {"r²SCAN": 530.38, "RPBE": 530.25, "PBEsol": 530.46}, "in_r²SCAN": {"bader_charge_without_and_with_the_hole_e": [-1.27, -0.82], "correction_for_the_hole's_images_already_included_eV": -0.01}}], "agreement_of_the_functionals": {"shifts_whose_sign_they_agree_on": 2, "shifts_whose_sign_they_disagree_on": 0, "other_shifts_within_0.1_eV_of_zero_in_one_or_more": 1, "their_mean_span": "0.30 eV, or 13% of the shifts' mean size"}, "clean_face's_top_atoms'_binding_energies_in_r²SCAN_eV": ["O bonded to H and 3 Ti, 0.0 Å deep: 532.67", "N bonded to 6 Ti, 2.3 Å deep: 397.35", "O bonded to 3 Ti, 0.1 Å deep: 530.14"], "structure": {"about": "In Å, with z along the outward normal. The atoms with lines are numbered, and the rest of the species and the slab's nearest atoms follow.", "cell_ang": [[10.347, 0.0, 0.0], [-5.174, 8.961, 0.0], [0.0, 0.0, 23.0]], "atoms": ["N1 0.00 0.00 0.00", "C2 -0.59 1.12 0.76", "O3 1.12 0.86 -2.17", "H 0.66 0.40 -0.75", "C 0.68 -1.03 0.81", "H -1.04 1.80 0.04", "H -1.34 0.74 1.45", "H 0.20 1.63 1.31", "H -0.73 -0.42 -0.64", "H 1.06 -1.79 0.13", "H -0.03 -1.46 1.52", "H 1.50 -0.57 1.36", "O -1.46 -0.63 -2.14", "Ti 1.98 2.37 -3.15", "Ti 2.00 -0.64 -3.19", "Ti -0.63 0.89 -3.24", "O -1.47 2.35 -2.17", "O 1.11 -2.10 -2.17", "N 2.83 0.87 -4.40", "N 0.26 2.36 -4.41", "N 0.26 -0.63 -4.41", "O 3.70 -0.63 -2.18", "O 1.11 3.85 -2.18", "O 3.70 2.36 -2.18", "Ti -0.57 -2.06 -3.23", "H -1.50 -3.68 -1.12", "H 6.23 0.86 -1.12", "Ti 1.12 0.87 -5.61", "H -1.46 5.34 -1.12", "Ti -0.57 3.78 -3.22", "Ti 4.48 0.87 -3.22", "Ti -3.15 -0.69 -3.21", "O -1.48 -3.62 -2.08"]}, "run_times": ["the ground state of a slab in VASP, in PBEsol and then RPBE and then r²SCAN (122 atoms): 3,379 s on 16 vCPUs (AMD EPYC).", "a core hole of a slab in VASP, in PBEsol and then RPBE and then r²SCAN, 3 runs (122 atoms): 2,799 to 4,862 s each on 16 vCPUs (AMD EPYC, Intel Xeon)."]}